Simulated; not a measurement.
{"formula": "BaCu2Se2", "space_group": "I4/mmm", "property": "Seebeck coefficient against doping and temperature", "of": {"carriers": "holes"}, "method": {"name": "Boltzmann equation at a constant relaxation time, on r²SCAN's bands with spin–orbit coupling", "program": "The DFT code and BoltzTraP2 26.3.1", "known_error": "In our tests on 18 doped crystals with gaps under 1 eV in r²SCAN, it missed 76 measured coefficients by 24 μV/K in the median, and nine in ten by under 100."}, "notes": ["BoltzTraP2 interpolated the bands from 166 k-points that symmetry leaves distinct, and misses further points near the edges by about 1 meV.", "The undoped values hang on the gap, and the coefficient above all on the assumption that electrons and holes have the same relaxation time. At 300 K they hold only for a perfect crystal, since a real one's defects can outnumber so few carriers. At 300 K the coefficient can be tens of μV/K off, since the sums count no state over 18 kT from the Fermi level.", "Each mass is that of one parabolic band with as many holes and the same conductivity or Seebeck coefficient. Those are of the holes alone, and count the undoped crystal's own among them.", "The values without an axis are for grains of all orientations side by side.", "While one sign of carrier conducts, the coefficient depends on how the relaxation time changes with energy, and not on its length. The second set of values has scattering in proportion to the density of states, which in doped crystals missed measurements by more, nearly always falling short, and sometimes had the wrong sign.", "Doping only moves the Fermi level in the static crystal's bands, which is crude at 10²¹ per cm³. Phonon drag and polarons are left out, and whether the crystal can be so doped or so heated isn't calculated.", "The remaining notes are on the crystal's structure and ground state.", "A real form can lie above another if it is made at high pressure or temperature. DFT can also misrank two forms, as r²SCAN puts rutile above anatase, and hcp Co above bcc.", "r²SCAN puts Cu's and Ag's filled d levels too high, so such a compound's gap is typically 0.6 to 1.1 eV too narrow, and can close."], "caution": "Some of these results are doubtful; see the notes after them.", "values": {"net_doping_per_cm3": [1e+18, 1e+19, 1e+20, 1e+21], "seebeck_coefficient_microvolt_per_K": {"300 K": [578, 384, 216, 108], "600 K": [491, 535, 345, 176], "900 K": [-210, 224, 396, 215]}, "seebeck_coefficient_with_scattering_by_density_of_states_microvolt_per_K": {"300 K": [447, 254, 89, 46], "600 K": [-135, 390, 222, 108], "900 K": [-387, -306, 259, 154]}, "seebeck_coefficient_by_axis_microvolt_per_K": {"a": {"300 K": [588, 393, 222, 111], "600 K": [417, 542, 353, 184], "900 K": [-268, 147, 402, 223]}, "c": {"300 K": [560, 366, 204, 101], "600 K": [703, 519, 327, 158], "900 K": [555, 552, 380, 192]}}, "conductivity_over_relaxation_time_1e18_per_ohm_m_s": {"300 K": [0.025, 0.24, 2.1, 14], "600 K": [0.021, 0.17, 1.6, 14], "900 K": [0.27, 0.24, 1.5, 14]}, "conductivity_over_relaxation_time_by_axis_1e18_per_ohm_m_s": {"a": {"300 K": [0.024, 0.24, 2.2, 15], "600 K": [0.023, 0.17, 1.7, 15], "900 K": [0.37, 0.29, 1.6, 16]}, "c": {"300 K": [0.026, 0.25, 2.1, 13], "600 K": [0.016, 0.15, 1.4, 12], "900 K": [0.056, 0.14, 1.2, 11]}}, "undoped_seebeck_coefficient_microvolt_per_K": {"300 K": -642, "600 K": -370, "900 K": -251}, "undoped_seebeck_coefficient_with_scattering_by_density_of_states_microvolt_per_K": {"300 K": -967, "600 K": -542, "900 K": -383}, "undoped_seebeck_coefficient_by_axis_microvolt_per_K": {"a": {"300 K": -802, "600 K": -442, "900 K": -299}, "c": {"300 K": 913, "600 K": 662, "900 K": 540}}, "undoped_conductivity_over_relaxation_time_1e18_per_ohm_m_s": {"300 K": 1.1e-05, "600 K": 0.019, "900 K": 0.29}, "undoped_conductivity_over_relaxation_time_by_axis_1e18_per_ohm_m_s": {"a": {"300 K": 1.6e-05, "600 K": 0.027, "900 K": 0.41}, "c": {"300 K": 3.2e-06, "600 K": 0.0038, "900 K": 0.05}}, "undoped_carriers_of_each_sign_per_cm3": {"300 K": 100000000000000.0, "600 K": 2.2e+17, "900 K": 3.6e+18}, "fermi_level_below_the_valence_band_top_eV": {"300 K": [-0.1, -0.04, 0.03, 0.13], "600 K": [-0.28, -0.17, -0.04, 0.1], "900 K": [-0.39, -0.31, -0.14, 0.06]}, "conductivity_mass_in_electron_masses": {"300 K": [1.1, 1.2, 1.3, 2.0], "600 K": [1.7, 1.7, 1.7, 2.0], "900 K": [1.9, 1.9, 1.9, 2.0]}, "seebeck_mass_in_electron_masses": {"300 K": [1.9, 2.0, 2.4, 4.0], "600 K": [3.3, 3.3, 3.4, 3.9], "900 K": [3.5, 3.5, 3.6, 3.6]}, "highest_power_factor_over_relaxation_time_1e10_W_per_m_K2_s": {"300 K": 17, "600 K": 44, "900 K": 65}, "doping_at_that_power_factor_per_cm3": {"300 K": 1e+21, "600 K": 1e+21, "900 K": 1e+21}, "seebeck_coefficient_at_that_power_factor_microvolt_per_K": {"300 K": 108, "600 K": 176, "900 K": 215}, "gap_of_these_bands_eV": 0.63}, "structure": {"cell": {"a": 4.038, "c": 13.185}, "sites": [["Ba", "2a", 0, 0, 0], ["Cu", "4d", 0, 0.5, 0.25], ["Se", "4e", 0, 0, 0.3621]], "relaxed_in": "r²SCAN", "starting_structure": "a measured one from the Crystallography Open Database"}, "ground_state": {"method": "r²SCAN", "program": "dft", "energy_above_hull_meV_per_atom": 28, "magnetic_order": "none"}, "notes_on_the_results": {"notes": ["The undoped crystal's own electrons and holes change the coefficient by 10 μV/K or more up to 10¹⁸ per cm³ at 600 K and up to 10¹⁹ at 900 K, and the second set's often at heavier doping and lower temperature too. Those values, of which some even have their sign reversed, hang on the gap, and on giving electrons and holes the same relaxation time. r²SCAN usually makes a gap too narrow. HSE06 gives these bands a gap of 1.16 eV.", "The bands have a gap of 0.63 eV, against a gap of 0.69 eV without spin–orbit coupling.", "Within 0.3 eV of their top, the valence bands have maxima at Γ (one valley), at Γ (one valley, 0.02 eV lower), at a point near k = (0.11, 0.11, 1) (4 valleys, 0.09 eV lower) and at Γ (one valley, 0.19 eV lower). Here k is in the reciprocal axes of the conventional cell. Valleys with a barrier of under 15 meV between them count as one.", "The highest power factor is sought among the dopings of 10¹⁷ to 10²¹ per cm³ that give the coefficient the carriers' own sign, and leave the Fermi level within 0.5 eV of the gap. At 300, 600 and 900 K it is still rising at one of those limits.", "The remaining notes are on the crystal's structure and ground state.", "Another structure of this formula, a measured one (COD 1521194) in space group Pnma, lies 27 meV per atom below the crystal."]}, "run_times": {"this_property": ["r²SCAN+SOC single point with band energies, 2 runs (5 atoms, 147 k-points): 18 s (bands at 48 k-points) and 20 s (bands at 47 k-points) on 4 vCPUs (AMD EPYC).", "r²SCAN+SOC single point with band energies (5 atoms, 147 k-points, bands at 99 k-points): 12 s on 16 vCPUs (AMD EPYC).", "BoltzTraP2, band interpolation and Boltzmann transport (5 atoms, 6 bands, 166 irreducible k-points): 5 s on 4 vCPUs (AMD EPYC).", "BoltzTraP2, band interpolation and search for valleys (5 atoms, 6 bands, 166 irreducible k-points): 4 s on 4 vCPUs (AMD EPYC).", "Together these used 6.3 vCPU-minutes."]}}